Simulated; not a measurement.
{"subject": "A step of wet etching: the Si–O bond of Si(OH)₂F–OSiH₃, attacked in water by acetic acid, with 3 further water molecules", "context": "The cluster is a free molecule that stands for one site of SiO₂, with no lattice to hold it. The etchant is met in etchants and developers with acetic acid. Clusters and etchants are crossed systematically, so this needn't be a workable etch, and one step's rate isn't a film's etch rate.", "cluster_smiles": "O[Si:1](O)(F)[O:2][SiH3]", "etchant_smiles": "[OH:3]C(C)=O", "numbered_atoms": "1 is the centre, 2 leaves it, and 3 or an atom like it attacks. Protons on N, O, S and halogens are free to move, so the names are of the starting forms.", "total_charge": 0, "method": {"search": "A learned potential (OrbMol-v2), with a correction for the solvent that we fitted to DFT, searched at random for the complexes, intermediates and saddles, with protons passing directly or by way of the other molecules. It kept only paths on which the named etchant breaks the named bond, though a water may bind the centre too, and which leave the cluster's other bonds whole. So an attack by another of the molecules, on another bond or on a capping group may be faster. Most of that search ran on a quicker network that we taught to copy the potential, which then refined the lowest. All structures are closed shells, so no path by way of radicals, or of the solid's own electrons and holes, was searched.", "structures_and_vibrations": "B3LYP-D4 in PySCF, in a C-PCM continuum of water with SMD's radii (but at least 2 Å for metals), then converged the lowest candidates, followed each saddle downhill to both its ends by relaxations in short steps, and gave the vibrations, by differences of its forces. Its basis is def2-SVP on H to F, and def2-TZVP on heavier atoms without the main groups' f functions, with diffuse functions on N, chalcogens and halogens. Every structure, vibration and energy here is from DFT or beyond. ", "energies": "Final energies are single points by PySCF, in the def2-TZVPD basis with density fitting, in SMD's continuum of water at 25 °C, with SMD18's radii for Br and I and at least 2 Å for each metal. Elements past Kr have def2's scalar-relativistic core potentials, and there is no other relativity, no spin–orbit coupling and no counterpoise correction. The second continuum is C-PCM, with 1.2 times the van der Waals radii (1.32 Å for H, and at least 2.4 Å for metals) and no surface tensions. The values in a vacuum are on the same structures. There most ions with two or more negative charges don't bind their last electrons, which only the basis holds in. CCSD(T) is a composite estimate of its basis limit in a vacuum, with ωB97M-V's solvation energy added: Hartree–Fock in quadruple zeta, MP2's correlation extrapolated from triple and quadruple zeta (both by PySCF), and Psi4's DLPNO-CCSD(T) less its local MP2 in triple zeta, with its normal cut-offs, but for a tight one on pairs and looser ones on triples. The bases are jun-cc-pV(n+d)Z for H, B to F and Al to Cl, cc-pwCVnZ for the d block, and aug-cc-pwCVnZ less its highest diffuse shell for the heavier p block, with core potentials from Cu on. The d block's outer cores and the heavier p block's d shells are correlated, and other cores are frozen. On 14 small reactions of ours, the local approximation was 0.014 eV (0.6% of their mean size) from canonical CCSD(T) on average, and at most 0.04 eV (3%), and bound every complex a little too weakly.", "charges_and_bond_orders": "Charges, Wiberg's bond orders (both in intrinsic atomic orbitals) and frontier levels are ωB97M-V's in SMD. Atoms are numbered by their lines in that point's own structure, and angles are in degrees.", "free_energies": "A free energy adds to each method's energy the zero-point and thermal terms of a rigid rotor and harmonic oscillator, with Grimme's free-rotor entropy for soft modes, at 1 mol/L. Each state is the lowest arrangement that was found for it, with no symmetry number or entropy of conformers, so values are for one bond. Changes of conformer and of hydrogen bonds, the moves of protons away from an intermediate's centre or within the reactants' and products' complexes, and a metal's uptake of water are all taken to be fast.", "barriers_and_rates": "The barrier is the largest rise in free energy along the path, from the separate reactants, their complex, or any intermediate that is reached before that rise's top. B3LYP-D4, with estimated thermal terms, judges which minima off the path are so reached. But where such a minimum seemed deep enough to raise the barrier, and its way in lay within about 30 kJ/mol of that top, ωB97M-V at 25 °C settles it for all methods. Every method's barrier is along the path that is lowest by ωB97M-V, which needn't be its own lowest. Rates are Eyring's, with no tunnelling or recrossing. The continuum is that of pure water at 25 °C at every temperature, which is a rough stand-in for a hot or concentrated bath, and its own entropy is counted in the energy. Bringing molecules together costs a gas's entropy here, so a barrier from the separate reactants probably grows too fast with temperature, by roughly 15 kJ/mol in 100 K, and these rates give no reliable activation energy."}, "known_errors": "These calculations missed their check against measurements, in every method. On 31 measured rates of molecules in water, ωB97M-V's barriers are 13 kJ/mol (17%) off on average, which is over a hundredfold in rate. It orders 49 of 53 clearly different pairs of molecules' rates rightly, but its differences are about as far off as the measured ones are large. Against 19 etch rates of Si, Ge and their compounds, each taken as one site's barrier, it's 27 kJ/mol (30%) off, and orders only 16 of 21 clear pairs rightly, so it doesn't predict selectivities. Its 22 activation energies are 30 kJ/mol (51%) too low on average. No molecule tested an oxidation, fluoride's attack on Si, or any bond of Si or Ge but Si–O, and nothing tested HfO₂, ZrO₂, a low-k film or any III–V compound but AlN. For Si–O bonds, ωB97M-V's barriers are 13 kJ/mol (19%) too high on average for four methylsiloxanes with H₃O⁺ and OH⁻, but 30 (30%) too low against six etch rates of silica. In our own tests, three new searches in place of the one, with an earlier and less thorough way of following them up, moved 102 barriers by 4 kJ/mol (6%) on average, 13 of them by over 10, and by at most 26. Converging and vibrating the structures again in a triple-zeta basis on every atom moved 21 smaller cases' barriers by 1.2 kJ/mol (1.4%) on average, and by at most 4. The forces leave out the grid's response. Adding it, on a finer grid, moved 34 structures' free energies by 0.3 kJ/mol on average (0.4% of a typical barrier), and by at most 3.", "separate_reactants": {"about": "The zero of every level is the cluster alone at 1 mol/L, and the etchant together with its waters at 1 mol/L, each in the continuum.", "cluster": {"centre": "Si2", "centre's_charge": 2.03, "centre's_neighbours": [{"atoms": "Si2–O5", "group": "O(Si), which leaves", "length_ang": 1.601, "bond_order": 0.75, "charge": -1.02, "hydrogen_bonds_accepted": 0}, {"atoms": "Si2–O1", "group": "OH", "length_ang": 1.622, "bond_order": 0.77, "charge": -0.91, "hydrogen_bonds_accepted": 0, "angle_from_the_leaving_atom": 113}, {"atoms": "Si2–O3", "group": "OH", "length_ang": 1.62, "bond_order": 0.77, "charge": -0.91, "hydrogen_bonds_accepted": 0, "angle_from_the_leaving_atom": 109}, {"atoms": "Si2–F4", "group": "F", "length_ang": 1.611, "bond_order": 0.62, "charge": -0.59, "hydrogen_bonds_accepted": 0, "angle_from_the_leaving_atom": 107}], "highest_filled_eV": -11.373, "lowest_empty_eV": 0.613, "imaginary_modes_counted_as_real_per_cm": ["38i"]}, "etchant_with_its_waters": {"molecules": "C₂H₄O₂ + 3 H₂O", "highest_filled_eV": -10.681}}, "mechanism": "associative: the centre takes a new group, and the bond breaks afterwards", "lowest_path_found": [{"point": "the reactants' complex", "molecules": "Si₂H₅O₃F + C₂H₄O₂ + 3 H₂O", "free_energy_at_25_C_kJ_per_mol": {"ωB97M-V": 14.5, "PBE0-D3(BJ)": 9.6, "r²SCAN-D4": 8.8, "LC-ωPBE-D3(BJ)": 14.7, "ωB97M-V in C-PCM": 14.2}, "energy_without_thermal_terms_by_ωB97M-V_kJ_per_mol": -48.6, "centre": "Si2", "centre's_charge": 2.0, "centre's_neighbours": [{"atoms": "Si2–O5", "group": "O(Si), which leaves", "length_ang": 1.609, "bond_order": 0.74, "charge": -1.02, "hydrogen_bonds_accepted": 0}, {"atoms": "Si2–O1", "group": "OH", "length_ang": 1.624, "bond_order": 0.76, "charge": -0.91, "hydrogen_bonds_accepted": 1, "angle_from_the_leaving_atom": 107}, {"atoms": "Si2–O3", "group": "OH", "length_ang": 1.617, "bond_order": 0.8, "charge": -0.93, "hydrogen_bonds_accepted": 0, "angle_from_the_leaving_atom": 115}, {"atoms": "Si2–F4", "group": "F", "length_ang": 1.608, "bond_order": 0.62, "charge": -0.59, "hydrogen_bonds_accepted": 0, "angle_from_the_leaving_atom": 107}]}, {"point": "saddle 1", "what": "Between the two ends of its descents, Si2–O10 forms, H15 moves from O3 to O13 and H19 moves from O7 to O3.", "unstable_mode_per_cm": "615i", "that_mode_mostly_changes": ["O7–H19", "O3–H19"], "free_energy_at_25_C_kJ_per_mol": {"ωB97M-V": 43.9, "PBE0-D3(BJ)": 38.5, "r²SCAN-D4": 31.3, "LC-ωPBE-D3(BJ)": 39.9, "ωB97M-V in C-PCM": 43.8}, "energy_without_thermal_terms_by_ωB97M-V_kJ_per_mol": -11.7, "note": "By ωB97M-V, with the thermal terms, it lies under a neighbouring minimum, and so is no barrier from that side.", "centre": "Si2", "centre's_charge": 1.94, "centre's_neighbours": [{"atoms": "Si2–O5", "group": "O(Si), which leaves", "length_ang": 1.638, "bond_order": 0.71, "charge": -1.02, "hydrogen_bonds_accepted": 0}, {"atoms": "Si2–O1", "group": "OH", "length_ang": 1.659, "bond_order": 0.71, "charge": -0.87, "hydrogen_bonds_accepted": 1, "angle_from_the_leaving_atom": 120}, {"atoms": "Si2–O3", "group": "OH₂", "length_ang": 1.69, "bond_order": 0.62, "charge": -0.79, "hydrogen_bonds_accepted": 0, "angle_from_the_leaving_atom": 118}, {"atoms": "Si2–F4", "group": "F", "length_ang": 1.662, "bond_order": 0.54, "charge": -0.63, "hydrogen_bonds_accepted": 0, "angle_from_the_leaving_atom": 95}, {"atoms": "Si2–O10", "group": "O(C)", "length_ang": 1.947, "bond_order": 0.38, "charge": -0.62, "hydrogen_bonds_accepted": 0, "angle_from_the_leaving_atom": 88}], "other_changing_bonds": [{"atoms": "O3–H15", "length_ang": 1.042, "bond_order": 0.61}, {"atoms": "O3–H19", "length_ang": 1.152, "bond_order": 0.46}, {"atoms": "O7–H19", "length_ang": 1.262, "bond_order": 0.36}, {"atoms": "O13–H15", "length_ang": 1.478, "bond_order": 0.21}]}, {"point": "intermediate 1", "what": "an adduct", "molecules": "Si₂C₂H₈O₅F⁻ + H₃O⁺ + 2 H₂O", "free_energy_at_25_C_kJ_per_mol": {"ωB97M-V": 49.8, "PBE0-D3(BJ)": 48.5, "r²SCAN-D4": 40.3, "LC-ωPBE-D3(BJ)": 49.3, "ωB97M-V in C-PCM": 55.6}, "energy_without_thermal_terms_by_ωB97M-V_kJ_per_mol": -26.0, "centre": "Si2", "centre's_charge": 1.91, "centre's_neighbours": [{"atoms": "Si2–O5", "group": "O(Si), which leaves", "length_ang": 1.653, "bond_order": 0.68, "charge": -1.02, "hydrogen_bonds_accepted": 0}, {"atoms": "Si2–O1", "group": "OH", "length_ang": 1.681, "bond_order": 0.68, "charge": -0.88, "hydrogen_bonds_accepted": 1, "angle_from_the_leaving_atom": 120}, {"atoms": "Si2–O3", "group": "OH", "length_ang": 1.676, "bond_order": 0.69, "charge": -0.87, "hydrogen_bonds_accepted": 1, "angle_from_the_leaving_atom": 118}, {"atoms": "Si2–F4", "group": "F", "length_ang": 1.726, "bond_order": 0.49, "charge": -0.64, "hydrogen_bonds_accepted": 0, "angle_from_the_leaving_atom": 92}, {"atoms": "Si2–O10", "group": "O(C)", "length_ang": 1.809, "bond_order": 0.46, "charge": -0.64, "hydrogen_bonds_accepted": 0, "angle_from_the_leaving_atom": 92}]}, {"point": "saddle 2", "what": "Between the two ends of its descents, H28 moves from O13 to O5.", "unstable_mode_per_cm": "403i", "that_mode_mostly_changes": ["O13–H28", "O5–H28"], "free_energy_at_25_C_kJ_per_mol": {"ωB97M-V": 68.4, "PBE0-D3(BJ)": 64.4, "r²SCAN-D4": 57.8, "LC-ωPBE-D3(BJ)": 65.7, "ωB97M-V in C-PCM": 70.2}, "energy_without_thermal_terms_by_ωB97M-V_kJ_per_mol": 6.2, "note": "By ωB97M-V, with the thermal terms, it lies under a neighbouring minimum, and so is no barrier from that side.", "centre": "Si2", "centre's_charge": 1.92, "centre's_neighbours": [{"atoms": "Si2–O5", "group": "OH(Si), which leaves", "length_ang": 1.819, "bond_order": 0.45, "charge": -0.89, "hydrogen_bonds_accepted": 0}, {"atoms": "Si2–O1", "group": "OH", "length_ang": 1.654, "bond_order": 0.72, "charge": -0.9, "hydrogen_bonds_accepted": 0, "angle_from_the_leaving_atom": 87}, {"atoms": "Si2–O3", "group": "OH", "length_ang": 1.65, "bond_order": 0.73, "charge": -0.9, "hydrogen_bonds_accepted": 1, "angle_from_the_leaving_atom": 90}, {"atoms": "Si2–F4", "group": "F", "length_ang": 1.632, "bond_order": 0.59, "charge": -0.6, "hydrogen_bonds_accepted": 0, "angle_from_the_leaving_atom": 89}, {"atoms": "Si2–O10", "group": "O(C)", "length_ang": 1.824, "bond_order": 0.49, "charge": -0.66, "hydrogen_bonds_accepted": 0, "angle_from_the_leaving_atom": 175}], "other_changing_bonds": [{"atoms": "O5–H28", "length_ang": 1.164, "bond_order": 0.45}, {"atoms": "O13–H28", "length_ang": 1.255, "bond_order": 0.37}]}, {"point": "intermediate 2", "what": "an adduct", "molecules": "Si₂C₂H₉O₅F + 3 H₂O", "free_energy_at_25_C_kJ_per_mol": {"ωB97M-V": 69.2, "PBE0-D3(BJ)": 67.5, "r²SCAN-D4": 62.4, "LC-ωPBE-D3(BJ)": 67.9, "ωB97M-V in C-PCM": 69.2}, "energy_without_thermal_terms_by_ωB97M-V_kJ_per_mol": 3.5, "centre": "Si2", "centre's_charge": 1.93, "centre's_neighbours": [{"atoms": "Si2–O5", "group": "OH(Si), which leaves", "length_ang": 1.853, "bond_order": 0.42, "charge": -0.85, "hydrogen_bonds_accepted": 0}, {"atoms": "Si2–O1", "group": "OH", "length_ang": 1.65, "bond_order": 0.72, "charge": -0.9, "hydrogen_bonds_accepted": 0, "angle_from_the_leaving_atom": 86}, {"atoms": "Si2–O3", "group": "OH", "length_ang": 1.647, "bond_order": 0.73, "charge": -0.9, "hydrogen_bonds_accepted": 1, "angle_from_the_leaving_atom": 89}, {"atoms": "Si2–F4", "group": "F", "length_ang": 1.628, "bond_order": 0.59, "charge": -0.59, "hydrogen_bonds_accepted": 0, "angle_from_the_leaving_atom": 88}, {"atoms": "Si2–O10", "group": "O(C)", "length_ang": 1.804, "bond_order": 0.51, "charge": -0.66, "hydrogen_bonds_accepted": 0, "angle_from_the_leaving_atom": 175}]}, {"point": "saddle 3", "what": "Between the two ends of its descents, Si2–O5 breaks.", "unstable_mode_per_cm": "153i", "that_mode_mostly_changes": ["Si2–O5"], "free_energy_at_25_C_kJ_per_mol": {"ωB97M-V": 76.7, "PBE0-D3(BJ)": 79.8, "r²SCAN-D4": 73.3, "LC-ωPBE-D3(BJ)": 82.7, "ωB97M-V in C-PCM": 78.3}, "energy_without_thermal_terms_by_ωB97M-V_kJ_per_mol": 8.5, "centre": "Si2", "centre's_charge": 1.95, "centre's_neighbours": [{"atoms": "Si2–O5", "group": "OH(Si), which leaves", "length_ang": 2.277, "bond_order": 0.21, "charge": -0.86, "hydrogen_bonds_accepted": 0}, {"atoms": "Si2–O1", "group": "OH", "length_ang": 1.636, "bond_order": 0.75, "charge": -0.9, "hydrogen_bonds_accepted": 1, "angle_from_the_leaving_atom": 82}, {"atoms": "Si2–O3", "group": "OH", "length_ang": 1.609, "bond_order": 0.83, "charge": -0.92, "hydrogen_bonds_accepted": 0, "angle_from_the_leaving_atom": 86}, {"atoms": "Si2–F4", "group": "F", "length_ang": 1.615, "bond_order": 0.6, "charge": -0.57, "hydrogen_bonds_accepted": 0, "angle_from_the_leaving_atom": 78}, {"atoms": "Si2–O10", "group": "O(C)", "length_ang": 1.728, "bond_order": 0.57, "charge": -0.67, "hydrogen_bonds_accepted": 0, "angle_from_the_leaving_atom": 174}]}, {"point": "the products' complex", "molecules": "SiC₂H₅O₄F + SiH₄O + 3 H₂O", "free_energy_at_25_C_kJ_per_mol": {"ωB97M-V": 45.9, "PBE0-D3(BJ)": 42.2, "r²SCAN-D4": 39.4, "LC-ωPBE-D3(BJ)": 48.1, "ωB97M-V in C-PCM": 47.8}, "energy_without_thermal_terms_by_ωB97M-V_kJ_per_mol": -12.7, "centre": "Si2", "centre's_charge": 2.0, "centre's_neighbours": [{"atoms": "Si2–O5", "group": "OH(Si), which leaves", "length_ang": 3.601, "bond_order": 0, "charge": -0.9, "hydrogen_bonds_accepted": 1}, {"atoms": "Si2–O1", "group": "OH", "length_ang": 1.6, "bond_order": 0.83, "charge": -0.94, "hydrogen_bonds_accepted": 0}, {"atoms": "Si2–O3", "group": "OH", "length_ang": 1.608, "bond_order": 0.81, "charge": -0.93, "hydrogen_bonds_accepted": 0}, {"atoms": "Si2–F4", "group": "F", "length_ang": 1.604, "bond_order": 0.62, "charge": -0.59, "hydrogen_bonds_accepted": 0}, {"atoms": "Si2–O10", "group": "O(C)", "length_ang": 1.675, "bond_order": 0.62, "charge": -0.69, "hydrogen_bonds_accepted": 0}]}], "barrier": {"at_25_C_kJ_per_mol": {"ωB97M-V": 76.7, "PBE0-D3(BJ)": 79.8, "r²SCAN-D4": 73.3, "LC-ωPBE-D3(BJ)": 82.7, "ωB97M-V in C-PCM": 78.3}, "range_over_the_methods_kJ_per_mol": 9.4, "that_range_as_percent_of_ωB97M-V's_barrier": 12, "by_ωB97M-V_it_runs": "from the separate reactants to saddle 3", "its_parts_by_ωB97M-V_kJ_per_mol": {"energy_in_a_vacuum": -0.9, "the_continuum": 9.4, "zero_point_energy": 10.3, "thermal_enthalpy": -3.1, "minus_T_times_entropy": 61.0}, "the_same_rise_by_the_structures'_B3LYP-D4_kJ_per_mol": 79.6}, "rates": [{"celsius": 25, "barrier_by_ωB97M-V_kJ_per_mol": 76.7, "log10_of_the_rate_per_second_with_1_mol_per_L_of_etchant": {"ωB97M-V": -0.6, "PBE0-D3(BJ)": -1.2, "r²SCAN-D4": -0.1, "LC-ωPBE-D3(BJ)": -1.7, "ωB97M-V in C-PCM": -0.9}, "log10_of_the_dilute_rate_constant_from_the_separate_reactants_by_ωB97M-V_L_per_mol_s": -0.6}, {"celsius": 80, "barrier_by_ωB97M-V_kJ_per_mol": 87.9, "log10_of_the_rate_per_second_with_1_mol_per_L_of_etchant": {"ωB97M-V": -0.1, "PBE0-D3(BJ)": -0.6, "r²SCAN-D4": 0.4, "LC-ωPBE-D3(BJ)": -1.0, "ωB97M-V in C-PCM": -0.4}}], "net_reaction": {"about": "That bond's reaction with the neutral reagent, between separate molecules in the continuum with no explicit water, each at 1 mol/L but for water, which is pure. Against eight measured equilibria, ωB97M-V's net reactions are 28 kJ/mol (109%) too favourable for the four in which HF replaces a borate's OH, and 6 (47%) off on average for the rest.", "smiles": "CC(=O)O + O[Si](O)(F)O[SiH3] >> CC(=O)O[Si](O)(O)F + O[SiH3]", "free_energy_at_25_C_kJ_per_mol": {"ωB97M-V": 31.2, "PBE0-D3(BJ)": 33.0, "r²SCAN-D4": 31.0, "LC-ωPBE-D3(BJ)": 34.2, "CCSD(T)": 32.4, "ωB97M-V in C-PCM": 32.2}, "energy_without_thermal_terms_by_ωB97M-V_kJ_per_mol": 30.5}, "other_saddles_or_held_points": {"about": "These are the structures' own B3LYP-D4 energies, with no thermal terms, above the reactants' complex. None is on the paths above.", "list": [{"between": ["the products' complex", "intermediate 1"], "is_a_saddle": true, "energy_kJ_per_mol": 84.0, "changing_bonds_ang": ["Si–O 1.88", "O–H 1.22", "O–H 1.20"]}]}, "starts_in_the_search": 8951, "series": ["Si–OSiH₃, with OH or F on the centre, in which what changes is the number of F groups on the centre", "Si(OH)₂F–OSiH₃ with each etchant"], "structures_ang": {"the separate cluster": ["O -0.941 -0.602 2.108", "Si -0.196 0.343 1.020", "O 1.367 0.497 1.417", "F -0.907 1.789 1.046", "O -0.298 -0.211 -0.478", "Si 0.208 -0.415 -2.037", "H -1.900 -0.738 2.070", "H 1.624 0.772 2.311", "H -0.472 0.583 -2.893", "H -0.159 -1.785 -2.459", "H 1.676 -0.231 -2.105"], "the reactants' complex": ["O -0.268 -0.724 -1.612", "Si 1.049 -1.571 -1.183", "O 0.838 -2.477 0.141", "F 1.414 -2.623 -2.343", "O 2.281 -0.539 -1.096", "Si 3.292 0.468 -0.270", "O -0.467 1.864 -1.087", "C -0.107 2.247 0.125", "C -0.095 3.735 0.308", "O 0.214 1.453 1.007", "O -0.471 -1.013 1.951", "O -2.643 -1.741 -1.477", "O -3.030 -1.714 1.200", "H -1.189 -1.153 -1.585", "H 0.382 -2.030 0.906", "H 2.916 1.871 -0.556", "H 4.672 0.214 -0.743", "H 3.198 0.197 1.182", "H -0.402 0.869 -1.211", "H -1.004 4.181 -0.120", "H 0.000 3.991 1.370", "H 0.767 4.144 -0.244", "H -0.258 -0.104 1.630", "H -0.214 -1.035 2.885", "H -2.680 -2.654 -1.801", "H -2.833 -1.797 -0.502", "H -3.228 -2.581 1.585", "H -2.134 -1.479 1.543"], "saddle 1": ["O -0.094 -0.086 1.771", "Si -0.238 0.742 0.341", "O 0.600 0.228 -1.033", "F 0.972 1.802 0.759", "O -1.387 1.897 0.166", "Si -2.984 2.018 -0.232", "O -0.737 -1.494 -1.988", "C -1.661 -1.396 -1.129", "C -2.887 -2.246 -1.228", "O -1.593 -0.564 -0.158", "O 2.428 -0.506 2.816", "O 4.253 0.087 0.871", "O 3.046 0.656 -1.453", "H -0.674 -0.855 1.879", "H 1.604 0.446 -1.207", "H -3.242 1.454 -1.578", "H -3.309 3.464 -0.239", "H -3.834 1.331 0.769", "H 0.103 -0.626 -1.625", "H -3.056 -2.756 -0.268", "H -2.800 -2.975 -2.041", "H -3.752 -1.587 -1.407", "H 1.515 -0.336 2.487", "H 2.533 0.078 3.582", "H 4.838 -0.683 0.813", "H 3.596 -0.137 1.579", "H 3.235 1.587 -1.648", "H 3.525 0.457 -0.599"], "intermediate 1": ["O 1.658 0.409 0.361", "Si 0.118 0.734 0.952", "O -0.687 -0.371 1.922", "F 0.786 1.517 2.336", "O -0.687 2.099 0.480", "Si -0.757 3.664 0.981", "O -0.686 -1.149 -2.421", "C -0.480 -0.128 -1.730", "C -0.194 1.193 -2.387", "O -0.535 -0.218 -0.441", "O -0.018 -3.157 -0.957", "O -1.272 -2.925 1.258", "O 2.275 -2.147 -0.405", "H 2.369 0.784 0.902", "H -0.560 -0.224 2.871", "H -1.627 4.388 0.022", "H 0.588 4.291 0.980", "H -1.346 3.770 2.339", "H -0.388 -2.419 -1.569", "H -0.079 1.063 -3.469", "H -1.023 1.885 -2.179", "H 0.715 1.639 -1.960", "H 0.927 -2.822 -0.719", "H -0.560 -3.100 -0.080", "H -2.234 -3.013 1.167", "H -1.113 -1.978 1.517", "H 2.726 -2.565 0.345", "H 2.083 -1.219 -0.116"], "saddle 2": ["O -0.351 -1.132 2.042", "Si 0.309 -0.817 0.558", "O 0.522 0.688 -0.084", "F 0.691 -2.068 -0.418", "O -1.385 -0.854 -0.104", "Si -2.835 -0.830 0.748", "O 3.043 0.927 0.594", "C 3.032 -0.152 1.206", "C 4.240 -0.674 1.933", "O 1.982 -0.923 1.277", "O -2.218 1.648 -3.013", "O -1.467 2.494 -0.563", "O -1.607 -0.832 -2.513", "H 0.269 -1.176 2.784", "H 1.444 1.031 0.047", "H -3.870 -0.656 -0.296", "H -3.051 -2.108 1.456", "H -2.867 0.311 1.685", "H -1.937 2.058 -2.151", "H 3.986 -0.831 2.992", "H 4.517 -1.654 1.515", "H 5.083 0.022 1.846", "H -1.674 2.075 -3.692", "H -0.725 1.875 -0.357", "H -1.809 0.124 -2.786", "H -1.085 3.383 -0.499", "H -0.772 -1.081 -2.943", "H -1.466 -0.848 -1.266"], "intermediate 2": ["O -0.452 -0.822 2.099", "Si 0.327 -0.776 0.644", "O 0.662 0.596 -0.202", "F 0.620 -2.178 -0.130", "O -1.367 -0.781 -0.106", "Si -2.857 -0.572 0.673", "O 3.155 0.774 0.599", "C 3.040 -0.206 1.348", "C 4.164 -0.698 2.213", "O 1.934 -0.896 1.455", "O -2.019 1.494 -3.292", "O -1.181 2.494 -0.915", "O -1.501 -1.007 -2.567", "H 0.108 -0.811 2.889", "H 1.597 0.900 -0.071", "H -3.828 -0.482 -0.441", "H -3.161 -1.741 1.520", "H -2.849 0.681 1.450", "H -1.754 1.940 -2.445", "H 3.842 -0.688 3.266", "H 4.391 -1.743 1.950", "H 5.058 -0.076 2.086", "H -2.973 1.649 -3.377", "H -0.723 3.347 -0.961", "H -0.649 -1.269 -2.951", "H -0.491 1.843 -0.641", "H -1.694 -0.087 -2.918", "H -1.397 -0.886 -1.175"], "saddle 3": ["O 0.465 0.369 -1.354", "Si 0.255 -0.839 -0.270", "O -0.919 -0.814 0.829", "F 1.581 -1.676 0.116", "O 1.350 0.629 1.083", "Si 2.508 0.195 2.207", "O -0.412 -1.181 -3.324", "C -0.663 -2.122 -2.569", "C -1.265 -3.414 -3.028", "O -0.426 -2.073 -1.269", "O -0.769 2.864 -1.101", "O -0.016 2.862 1.474", "O -1.165 0.818 2.923", "H 0.207 0.061 -2.262", "H -0.887 1.681 2.543", "H 3.764 -0.153 1.507", "H 2.726 1.360 3.096", "H 2.036 -0.964 2.999", "H -0.365 1.979 -1.248", "H -2.217 -3.574 -2.498", "H -1.432 -3.404 -4.111", "H -0.595 -4.244 -2.753", "H -1.718 2.736 -1.249", "H -0.359 3.010 0.552", "H 0.894 1.511 1.220", "H 0.466 3.664 1.728", "H -2.102 0.921 3.145", "H -0.939 -0.200 1.615"], "the products' complex": ["O -0.413 -1.327 -1.465", "Si 0.883 -1.578 -0.559", "O 0.758 -1.222 1.003", "F 1.260 -3.125 -0.749", "O -1.741 -1.005 1.840", "Si -2.892 -2.087 1.325", "O 1.636 1.270 -1.002", "C 2.489 0.451 -1.306", "C 3.832 0.775 -1.873", "O 2.278 -0.864 -1.152", "O -1.909 0.801 -1.394", "O -1.894 1.557 1.237", "O 0.680 2.295 1.463", "H -0.963 -0.480 -1.422", "H -0.160 -1.154 1.394", "H -3.568 -1.585 0.104", "H -3.905 -2.314 2.385", "H -2.180 -3.353 1.038", "H 1.046 1.901 0.646", "H 3.948 0.265 -2.842", "H 3.950 1.858 -1.994", "H 4.609 0.378 -1.201", "H -1.953 1.152 -0.471", "H -1.528 1.519 -1.921", "H -2.505 2.188 1.647", "H -1.892 -0.027 1.691", "H -0.972 1.901 1.392", "H 1.106 1.808 2.185"]}, "run_times": ["search by a learned potential (OrbMol-v2) plus a model of solvation (28 atoms): 677 s on 32 vCPUs (AMD EPYC).", "convergence of saddles, with the descents to their ends, by B3LYP-D4 in C-PCM water, in PySCF, 4 runs (28 atoms): 533 to 1,264 s each on 8 vCPUs (AMD EPYC, Intel Xeon).", "relaxation of the lowest candidates by B3LYP-D4 in C-PCM water, in PySCF, 4 runs (28 atoms): 383 to 530 s each on 8 vCPUs (AMD EPYC).", "vibrations by B3LYP-D4 in C-PCM water, in PySCF, 7 runs (28 atoms): 516 to 793 s each on 32 vCPUs (AMD EPYC, Intel Xeon).", "def2-TZVPD single points in PySCF, in four functionals in SMD water, and in ωB97M-V also in C-PCM and a vacuum, 9 runs (28 atoms): 437 to 743 s each on 8 vCPUs (AMD EPYC, Intel Xeon).", "search by a learned potential (OrbMol-v2) plus a model of solvation, 3 runs (11 to 17 atoms): 97 to 685 s each on 16 vCPUs (AMD EPYC).", "relaxation of the lowest candidates by B3LYP-D4 in C-PCM water, in PySCF, 5 runs (6 to 17 atoms): 17 to 272 s each on 4 vCPUs (AMD EPYC).", "vibrations by B3LYP-D4 in C-PCM water, in PySCF, 4 runs (6 to 13 atoms): 21 to 291 s each on 4 vCPUs (AMD EPYC).", "vibrations by B3LYP-D4 in C-PCM water, in PySCF (17 atoms): 131 s on 16 vCPUs (AMD EPYC).", "search by a learned potential (OrbMol-v2) plus a model of solvation, 2 runs (6 to 8 atoms): 18 to 22 s each on 4 vCPUs (AMD EPYC).", "def2-TZVPD single points in PySCF, in four functionals in SMD water, and in ωB97M-V also in C-PCM and a vacuum, 5 runs (6 to 17 atoms): 39 to 233 s each on 4 vCPUs (AMD EPYC)."]}